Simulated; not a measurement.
{"formula": "ScCoGa2", "space_group": "Cmcm", "property": "plasma frequency and Fermi velocity", "method": {"name": "r²SCAN", "program": "The DFT code and BoltzTraP2 26.3.1", "known_error": "In our tests on 28 metals, its plasma frequencies missed the measured ones by 13% in the median and were mostly too high, most of all in the magnets Fe and FeSn, at 1.7 and 2.6 times the measured."}, "notes": ["BoltzTraP2 interpolated the bands from 726 irreducible k-points. The sums over the Fermi surface are at 300 K, without spin–orbit coupling. The plasma frequency is Drude's, unscreened. All electrons are taken to have one mean free path λ, which isn't calculated. Correlations that make electrons heavier are left out.", "The remaining notes are on the crystal's structure and ground state.", "r²SCAN puts the magnetic metals Cr, Fe and Co too low in energy beside many of their compounds, so one that has been made can seem unstable, most of all where that element is among its competing phases."], "values": {"plasma_frequency_eV": 4.2, "rms_fermi_velocity_1e5_m_per_s": 3.79, "resistivity_times_mean_free_path_1e-16_ohm_m2": 11.1, "lowest_plasma_frequency_eV": 3.92, "highest_plasma_frequency_eV": 4.68, "resistivity_times_mean_free_path_along_best_axis_1e-16_ohm_m2": 9.25, "resistivity_times_mean_free_path_along_worst_axis_1e-16_ohm_m2": 12.6}, "structure": {"cell": {"a": 3.986, "b": 9.435, "c": 6.49}, "sites": [["Sc", "4c", 0, 0.0714, 0.25], ["Co", "4c", 0, 0.7934, 0.25], ["Ga", "8f", 0, 0.3579, 0.0516]], "relaxed_in": "r²SCAN", "starting_structure": "a calculated one from the Open Quantum Materials Database"}, "ground_state": {"method": "r²SCAN", "program": "dft", "energy_above_hull_meV_per_atom": 25, "magnetic_order": "none"}, "notes_on_the_results": {"notes": ["The plasma frequency is 4.68 eV along a, 3.94 along b and 3.92 along c, with a root mean square of 4.20. On their own k-mesh, these sums have 0.71 states per eV and atom at the Fermi level.", "The resistivity times λ is 9.25 × 10⁻¹⁶ Ω m² along a, 12.1 along c and 12.6 along b, with a harmonic mean of 11.1."]}, "run_times": {"this_property": ["r²SCAN single point with band energies (8 atoms, 400 k-points, bands at 120 k-points): 19 s on 4 vCPUs (AMD EPYC).", "r²SCAN single point with band energies, 4 runs (8 atoms, 400 k-points): from 10 s (bands at 308 k-points) to 16 s (bands at 726 k-points) on 16 vCPUs (AMD EPYC), summing to 51 s.", "BoltzTraP2, band interpolation and Boltzmann transport, 3 runs (8 atoms, 6 bands): from 6 s (308 irreducible k-points) to 11 s (726 irreducible k-points) on 4 vCPUs (AMD EPYC), summing to 24 s.", "Together these used 16 vCPU-minutes."]}}